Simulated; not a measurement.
{"material": "amorphous Ti₈₅W₈Zr₇ oxide", "nominal_atomic_percent": {"O": 67.53, "Ti": 27.6, "W": 2.6, "Zr": 2.27}, "how_its_cells_were_made": "The learned potential PET-MAD-S 1.6 cooled 6 melts of about 102 atoms (starting temperature 2900 to 3100 K) at 64 to 68 K/ps, with its pressure corrected to DFT's, to 45% of their starting temperature, and then to 300 K in a few ps. VASP, in r²SCAN+rVV10 without spin, then relaxed each glass's atoms and volume at 0 K. Springs kept the hot anions from pairing. So fast a quench leaves more disorder than a real glass has, and the composition may really crystallise or unmix.", "cell": "Number 3 of 6. One cell's values scatter about the glass's.", "atoms_in_the_cell": {"O": 69, "Ti": 28, "W": 3, "Zr": 2}, "structure": {"method": "A learned potential's quench, last relaxed in r²SCAN+rVV10 by our DFT code.", "cubic_cell_side_angstrom": 10.61, "positions_angstrom": {"O": [[0.12, 9.96, 1.76], [7.85, 8.82, 5.62], [1.4, 8.71, 0.11], [0.45, 7.16, 1.99], [1.2, 4.48, 5.92], [7.96, 9.65, 7.99], [5.54, 8.33, 7.04], [8.86, 7.53, 3.49], [7.3, 7.2, 8.92], [0.66, 4.89, 3.29], [3.54, 7.69, 5.5], [5.61, 3.51, 1.34], [4.38, 5.31, 5.5], [5.2, 10.55, 8.39], [10.14, 4.83, 7.73], [4.87, 5.99, 8.18], [1.65, 1.97, 8.01], [7.76, 5.58, 1.88], [7.24, 1.81, 2.5], [9.98, 5.26, 0.98], [6.02, 9.18, 10.6], [0.13, 6.54, 9.53], [9.11, 2.59, 0.84], [0.99, 6.94, 5.02], [7.29, 4.76, 7.24], [1.86, 6.88, 7.56], [5.36, 3.55, 8.92], [2.49, 0.09, 9.38], [5.43, 4.87, 3.38], [6.63, 3.06, 5.08], [1.0, 2.23, 4.6], [8.58, 10.35, 10.36], [8.19, 4.87, 9.76], [4.56, 10.49, 5.55], [5.48, 7.03, 2.13], [2.21, 8.42, 3.21], [3.46, 8.41, 8.79], [2.08, 0.1, 3.87], [1.21, 2.75, 1.78], [0.48, 3.55, 10.01], [9.5, 0.71, 3.85], [2.84, 6.2, 10.26], [7.32, 9.39, 2.58], [2.45, 0.77, 1.51], [8.79, 2.59, 8.5], [9.58, 7.37, 6.8], [7.3, 0.42, 4.88], [6.59, 6.65, 4.85], [3.19, 6.04, 3.15], [9.41, 5.41, 5.24], [10.3, 0.46, 6.76], [9.25, 3.37, 3.34], [6.93, 1.62, 10.29], [5.55, 5.57, 10.52], [3.89, 2.76, 6.21], [0.13, 9.24, 8.45], [2.0, 10.08, 6.33], [3.71, 2.78, 3.55], [6.65, 1.6, 7.32], [0.13, 0.84, 10.04], [4.46, 1.23, 10.39], [10.18, 9.3, 5.02], [4.77, 8.68, 3.71], [5.14, 0.34, 2.24], [9.13, 2.73, 5.74], [2.75, 4.41, 8.16], [3.17, 3.51, 0.03], [3.75, 9.16, 0.96], [8.93, 8.03, 0.38]], "Ti": [[10.23, 3.64, 1.8], [7.93, 2.05, 4.09], [3.35, 9.47, 4.83], [6.62, 5.55, 8.76], [1.88, 7.39, 9.46], [3.88, 4.72, 9.57], [7.54, 8.82, 9.74], [0.4, 0.33, 4.99], [1.3, 0.08, 7.87], [8.92, 1.59, 10.0], [8.42, 9.73, 3.99], [7.79, 3.04, 6.97], [5.51, 9.2, 2.08], [10.33, 9.68, 0.08], [9.24, 6.89, 1.74], [2.04, 9.56, 1.78], [9.49, 9.25, 6.98], [10.33, 3.88, 4.84], [8.31, 6.95, 5.16], [0.45, 6.18, 6.69], [4.83, 3.65, 4.88], [4.15, 9.89, 9.82], [5.86, 1.74, 1.28], [2.24, 1.9, 3.15], [4.1, 7.39, 7.3], [4.84, 6.67, 4.21], [2.32, 3.28, 6.9], [5.65, 1.77, 8.98]], "W": [[6.02, 5.34, 1.69], [1.51, 6.56, 3.37], [9.99, 4.89, 9.53]], "Zr": [[6.29, 10.17, 6.57], [2.0, 1.94, 10.43]]}}, "density": {"method": "The volume that VASP's r²SCAN+rVV10 gave after the learned potential's quench.", "known_error": "It was 4% from the measured density (root mean square) in 45 oxide glasses and dense films.", "g_per_cm3": 4.42}, "thermal_conductivity": {"method": "Calculated by the harmonic theory of Allen and Feldman, in r²SCAN+rVV10 without spin, by our plane-wave PAW DFT code. That relaxed the cell's atoms again at its volume, to 0.003 eV/Å, and found its force constants by perturbation theory, at 500 eV and Γ. They were interpolated to 4×4×4 wavevectors, with the long-ranged forces of the Born charges. A mode's diffusivity sums its couplings to the others by the heat flux, and we gave that sum's delta function a Gaussian's standard deviation of 1.2 meV, which is four spacings of the lower half of the modes. The modes have Bose–Einstein statistics, and the structure is frozen at every temperature. Anharmonicity, the long free paths of sound waves, any electrons' heat and a film's interfaces are left out.", "known_error": "It usually reads low, and it failed its check on films. For about 55 bulk oxide glasses at room temperature, it gave a median 0.8 of the measured value, and 0.65 to 1.1 for eight in ten. About a quarter of those were measured as diffusivities, which we multiplied by our own heat capacities. For 19 oxide and nitride films the median was 0.8 too, but that range was 0.5 to 1.6, and it predicted the changes between one laboratory's films no better than assuming none. In–Zn and In–Ga–Zn oxides read 0.45 to 0.75, and no oxide of Hf or Zr could be checked. Other temperatures are nearly unchecked, and the cold values can be much lower still, as Si₃N₄'s was at 100 K.", "at_300_k_w_per_m_k": 1.13, "along_x_y_and_z_at_300_k_w_per_m_k": [1.11, 1.18, 1.1], "by_temperature_w_per_m_k": {"100 K": 0.502, "150 K": 0.739, "200 K": 0.912, "250 K": 1.04, "300 K": 1.13, "400 K": 1.25, "500 K": 1.31, "600 K": 1.36}}, "dielectric_response": {"method": "Perturbation theory in r²SCAN+rVV10 by our DFT code, on a shifted 2×2×2 mesh, with the ions' part from the harmonic modes at Γ. One soft mode can dominate that part in a cell.", "known_error": "These weren't themselves checked against measurements. In 356 oxide cells both constants were a median 2% above those of a method in VASP, whose static constant erred by about 25% against measured oxides. That one was 1.6 to 1.8 times too high for five of nine films with much La or Zr, and only 0.4 to 0.6 of the four highest measured constants, those of Nb₂O₅, SrTa₂O₆, LaLuO₃ and a bismuth borate.", "electronic_dielectric_constant": 5.38, "static_dielectric_constant": 26.7, "mean_born_charges_e": {"O": -2.62, "Ti": 5.34, "W": 6.52, "Zr": 5.91}}, "run_times": ["r²SCAN+rVV10 relaxation, perturbation theory with a field and Allen–Feldman sums in our DFT code (102 atoms): 601 s on 16 vCPUs (AMD EPYC)."]}